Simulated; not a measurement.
{"formula": "PbTiO3", "space_group": "P4mm", "property": "Pockels effect", "method": {"name": "r²SCAN perturbation theory for χ⁽²⁾, the Raman tensors, the Born charges and the vibrations at Γ, in a clamped cell at 0 K and at low optical frequency", "program": "The DFT code, with our own scripts for combining those by Veithen, Gonze and Ghosez's formula", "known_error": "In our tests on ten bulk crystals with gaps over 1.5 eV in r²SCAN, a main entry was typically 16% from the measured one and 0.6 to 1.3 times it, but three or four times off against films of AlN and GaN, and other entries were rougher."}, "notes": ["r is in Voigt's notation, with x, y and z along a, b and c. Symmetry gives the entries that aren't listed, and all change sign in the inverted crystal.", "Each largest value is over all polarisations of the light and directions of the field. The field's sense, which isn't given, is the one that makes r positive, and its parts' signs follow that.", "A field E changes the refractive index n by −n³rE/2.", "Where a cation has a lone pair, as Pb, Bi and Sn can, r²SCAN can greatly overstate the polar distortion, as it did in PbTiO₃ and Sn₂P₂S₆.", "The values leave out spin–orbit coupling.", "The remaining notes are on the crystal's structure and ground state.", "The gap in r²SCAN is typically 20 to 30% too narrow, by our tests."], "caution": "The crystal's structure or ground state is in some doubt; see the notes after the results.", "structure": {"cell": {"a": 3.842, "c": 4.486}, "sites": [["Pb", "1a", 0, 0, 0], ["Ti", "1b", 0.5, 0.5, 0.4515], ["O", "1b", 0.5, 0.5, 0.8396], ["O", "2c", 0.5, 0, 0.3486]], "relaxed_in": "r²SCAN", "starting_structure": "a measured one from the Crystallography Open Database"}, "values": {"largest_r_pm_per_V": 16.3, "largest_n3r_pm_per_V": 234, "largest_n3r_over_the_permittivity_along_the_field_pm_per_V": 7.49, "of_the_largest_r": {"light_polarised": "at θ = 47° from z, at any φ", "field": "at θ = 71° from z and at the light's φ", "electrons_part_pm_per_V": 2.4, "ions_part_pm_per_V": 13.9, "clamped_permittivity_along_the_field": 47.8, "vibrations_that_give_most": [{"frequency_cm-1": 249, "part_pm_per_V": 6.55, "kinetic_energy": "55% on O and 45% on Ti"}, {"frequency_cm-1": 99, "part_pm_per_V": 3.93, "kinetic_energy": "42% on O, 31% on Pb and 27% on Ti"}]}, "of_the_largest_n3r_over_the_permittivity": {"light_polarised": "at θ = 60° from z, at any φ", "field": "at θ = 18° from z and at the light's φ", "refractive_index": 2.442, "r_pm_per_V": 10.4, "electrons_part_pm_per_V": 2.02, "ions_part_pm_per_V": 8.37, "clamped_permittivity_along_the_field": 20.2, "vibrations_that_give_most": [{"frequency_cm-1": 171, "part_pm_per_V": 3.17, "kinetic_energy": "39% on O, 31% on Pb and 29% on Ti"}, {"frequency_cm-1": 249, "part_pm_per_V": 1.86, "kinetic_energy": "55% on O and 45% on Ti"}]}, "r_pm_per_V": {"r51": 15.4, "r13": 7.83, "r33": 2.78}, "electrons_parts_pm_per_V": {"r51": 2.21, "r13": 2.09, "r33": -0.3}, "ions_parts_pm_per_V": {"r51": 13.2, "r13": 5.74, "r33": 3.08}, "refractive_indices_for_light_polarised": {"across c": 2.458, "along c": 2.394}}, "measured": ["Measured: refractive index 2.6676 (at 632.8 nm, in the basal plane, 298 K).", "Measured: refractive index 2.7744 (at 488 nm, along c, 298 K).", "Measured: refractive index 2.52 (in the basal plane, n_infinity, electronic long-wavelength limit).", "Measured: refractive index 2.5623 (at 1152 nm, along c, 298 K)."], "ground_state": {"method": "r²SCAN", "program": "dft", "energy_above_hull_meV_per_atom": 0, "magnetic_order": "none"}, "notes_on_the_results": {"notes": ["The electrons' response keeps r²SCAN's own gap, which is about 2.1 eV on its k-mesh, though a mesh can miss the band edges. The cell is clamped, as above its acoustic resonances, so the part that a piezoelectric strain adds is left out.", "The product n³r is largest for about the same light and field as r.", "The remaining notes are on the crystal's structure and ground state.", "Its cell's c ends 8% longer than in the measured structure from which it began, which is beyond the usual error."]}, "run_times": {"this_property": ["r²SCAN DFPT Raman tensors and χ⁽²⁾ with their ground state (5 atoms, 4×4×4 k-mesh, 10×10×10 k-mesh for the field's response in a reduced basis): 9.1 min on 16 vCPUs (Intel Xeon).", "r²SCAN DFPT Γ-point phonons, permittivity and Born charges with their ground state (5 atoms, 150 k-points, 600-point k-mesh for the field's response in a reduced basis): 6.4 min on 4 vCPUs (Intel Xeon).", "Together these used 2.9 vCPU-hours."]}}